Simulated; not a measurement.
{"formula": "BeP2", "space_group": "P4_12_12", "property": "vacancy", "of": {"defect": "P vacancy", "site": ["P", "8b", 0.0083, 0.9827, 0.6257], "charge": 0}, "method": {"name": "r²SCAN supercell, relaxed in a fixed cell", "program": "dft", "known_error": "In 25 pure metals the vacancy's energy was 0.3 eV from the measured one on average and up to 1.1 eV off, and five vacancies other than O's in compounds with a gap were 0.2 to 1.1 eV too low; no alloy or metallic compound was checked, and of magnetic compounds only two oxides, whose O vacancies were 0.3 and 0.9 eV too high."}, "notes": ["It is in a supercell of 120 atoms that repeats every 10.7 Å.", "In the compound the chemical potential of P is at most its element's, and wherever it is lower, the vacancy costs less by as much.", "Only the neutral defect was calculated, though in a crystal with a gap a charged one may cost less.", "An element's sites are numbered in the order in which the structure lists them.", "The remaining notes are on the crystal's structure and ground state.", "The gap in r²SCAN is typically 20 to 30% too narrow, by our tests."], "values": {"formation_energy_with_its_atom_put_in_its_element_eV": 3.32, "the_same_with_no_atom_moved_eV": 3.59, "element_as": "black P (space group Cmce; measured enthalpies usually start from red P or else from white P, which lies higher)", "change_of_net_moment_muB": 1.0}, "structure": {"cell": {"a": 4.798, "c": 17.114}, "sites": [["Be", "8b", 0.1467, 0.343, 0.303], ["P", "8b", 0.0083, 0.9827, 0.6257], ["P", "8b", 0.1696, 0.6798, 0.0525]], "relaxed_in": "r²SCAN", "starting_structure": "a guess, made by putting other elements into another crystal's structure, and relaxing or resizing it with learned potentials"}, "ground_state": {"method": "r²SCAN", "program": "dft", "energy_above_hull_meV_per_atom": 22, "magnetic_order": "none"}, "notes_on_the_results": {"notes": ["Of the sites that DFT relaxed, the cheapest is P1.", "Relaxing moves the nearest atoms: 2 Be by 0.24 Å outwards on average; 2 P by between 0.22 Å inwards and 0.01 Å outwards.", "The crystal's gap in r²SCAN is 1.54 eV, and the vacancy leaves 1.0 electrons in it, about 0.5 eV above the valence band, and 1.0 empty states in it, about 1.2 eV above the valence band. Further filled levels lie up to about 0.3 eV above the valence band.", "A learned potential (PET-OMat) gave DFT its first guesses, and found no other low minimum by pushing the atoms around this vacancy. Also relaxed: P2, 0.14 eV higher (its largest move is Be's 0.43 Å and its highest filled level lies about 0.6 eV above the valence band).", "The remaining notes are on the crystal's structure and ground state.", "The crystal lies 22 meV per atom above another structure of this formula, one from the Materials Project in space group C2/c."]}, "run_times": {"this_property": ["The learned potential PET-OMat, relaxations of a supercell with a vacancy (119 atoms, 2 defect positions): 59 s on 16 vCPUs (AMD EPYC).", "r²SCAN relaxation in a fixed cell, 7 runs (4 k-points): from 39 s (119 atoms, 6 steps) to 91 s (119 atoms, spin-polarised, 5 steps) on 16 vCPUs (Intel Xeon), summing to 7.5 min.", "r²SCAN single point, 10 runs (119 atoms, spin-polarised): from 44 s to 2.5 min (both of those: 4 k-points) on 16 vCPUs (Intel Xeon), summing to 13 min.", "r²SCAN single point, 2 runs (24 atoms): 22 s (20 k-points) and 50 s (60 k-points) on 4 vCPUs (Intel Xeon).", "Together these used 5.8 vCPU-hours.", "Its runs, timed or not, include those on the perfect crystal, but not any shared ones behind its element's energy."]}}